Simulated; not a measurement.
{"formula": "Y2MnRu3", "space_group": "P6_3/mmc", "property": "Mössbauer parameters", "of": {"nucleus": "99Ru"}, "method": {"name": "r²SCAN", "program": "dft", "known_error": "In our tests its isomer shifts missed 11 measured ones by 0.06 mm/s on average, of a range of 1.9."}, "notes": ["The parameters are for atoms at rest. Velocities are for the γ ray of 89.4 keV. The coupling is eQVzz, for the excited level's tabulated quadrupole moment Q of +231 mb (Stone, IAEA, INDC(NDS)-0833, 2021).", "The hyperfine field rests on the calculated magnetic order, leaves out its orbital and dipolar parts, which can be as large, and isn't given as a value. In our tests on two oxides, with parallel spins, it was 0.9 and 2.9 times the measured one.", "The isomer shift is against Ru metal, from the density at the nucleus by a straight line that is fitted to the measured shifts of 11 sites. Four of those are complex ions, which we calculated in salts of our own choice. We haven't compared this nucleus's calculated couplings with measured ones.", "The gradients are those of the magnetic state, whose order, uneven filling of the orbitals or slight distortion can give a site a gradient or an asymmetry that the structure's symmetry forbids.", "Where the asymmetry is near 1, the signs and Vzz's axis say little.", "The remaining notes are on the crystal's structure and ground state.", "r²SCAN can give a metal moments that are too large, or that the real one lacks, and can choose the wrong order."], "caution": "Some of these results are doubtful; see the notes after them.", "structure": {"cell": {"a": 5.377, "c": 8.555}, "sites": [["Y", "4f", "1/3", "2/3", 0.0674], ["Mn", "2a", 0, 0, 0], ["Ru", "6h", 0.8287, 0.6574, 0.25]], "relaxed_in": "r²SCAN", "starting_structure": "a calculated one, made by putting other elements into a structure from the Materials Project or the Crystallography Open Database and relaxing it with the learned potential PET-OMat"}, "values": {"sites": {"Ru": {"isomer_shift_mm_per_s": 0.12, "quadrupole_coupling_mm_per_s": 0.2, "Vzz_1e21_V_per_m2": 2.62, "asymmetry": 0.97, "contact_hyperfine_field_T": null}}}, "ground_state": {"method": "r²SCAN", "program": "dft", "energy_above_hull_meV_per_atom": 0, "magnetic_order": "ferromagnetic"}, "notes_on_the_results": {"notes": ["At Ru, a coarser mesh of k-points changes the quadrupole coupling by 0.01 mm/s.", "At Ru the asymmetry is so near 1 that the quadrupole coupling and Vzz have no sign.", "At Ru the calculation gives a contact hyperfine field of +1.4 T, counted as positive along the crystal's net spin moment.", "By Löwdin's projections, Ru's d orbitals hold 7.41 electrons, and dxy + dx²−y² − (dxz + dyz)/2 − dz² is −0.16, with z along the axis of Vzz. These counts move charge from anions to cations, so they compare only between sites with like neighbours, and to about 0.03 electron. A positive imbalance makes Vzz more positive, but uneven p orbitals, which aren't counted, often outweigh it."]}, "run_times": {"this_property": ["r²SCAN single point with electric field gradients, 2 runs (12 atoms, spin-polarised): 20 s (1,152 k-points) and 25 s (486 k-points) on 16 vCPUs.", "r²SCAN single point (12 atoms, 486 k-points, spin-polarised): 34 s on 16 vCPUs (Intel Xeon).", "Together these used 21 vCPU-minutes."]}}